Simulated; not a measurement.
{"fragment": "Ni(CO)", "formula": "NiCO", "face": "NiSi(111)", "about": "Part of a network of reactions for the thermal atomic layer deposition of NiSi on itself. The slab was cut from the crystal at rev-vdW-DF2's lattice (a = 5.156, b = 3.364, c = 5.600 Å), and is 8.2 Å thick, with its lowest 57% of atoms held and Ni and Si outermost. In rev-vdW-DF2 it had the lowest surface energy, by only 1 to 3%, of 39 endings of 9 low-index faces that aren't polar, each in its smallest cell, at chemical potentials midway between those of the film's equilibria with its two neighbouring solids. In rev-vdW-DF2's tests of this slab with Cl, CO and an adatom, a finer k-mesh than the energies' moved an energy of adsorption by up to 0.01 eV (0.8%), a wider cell (where the site was the same) by 0.009 eV (0.7%), and more held layers by 0.03 eV (2.3%), where the percentages are of those energies' mean size.", "method": "Plane-wave PAW DFT. rev-vdW-DF2 made the structures and vibrations, from starts that learned potentials proposed, and r²SCAN+rVV10, optB88-vdW and RPBE are single points on those structures. optB88-vdW is close kin to rev-vdW-DF2, so their agreement shows little, and RPBE has no dispersion, so it binds large fragments too weakly. A star marks what is adsorbed. Each fragment is alone in its cell on a clean face, where a film that grows is crowded and rough. Energies are electronic, with no zero-point energy unless they say so. The slab is Ni42Si48, with its lowest 51 atoms held, in a cell of 1.16 nm² by 25 Å, with a dipole correction. Its k-mesh is 2×2 shifted for structures and 3×3 shifted for energies, which are extrapolated from a Gaussian smearing of 0.2 eV. Each energy had a search for lower electronic states. rev-vdW-DF2's also tested for a magnet, and the other methods have spin only where it found one. Free molecules and solids were relaxed in rev-vdW-DF2 too, in cells and meshes of their own, and each method has one cutoff for them and the slab. Atoms count as bonded within 1.22 times the sum of their covalent radii plus 0.1 Å, and hollows of different stacking aren't told apart. Wavenumbers are with the slab held still, so by the reduced mass the stretch of a bond to one of its atoms is too low, by up to about half where that atom is much the lighter.", "search": "The learned potential PET-MAD relaxed 112 starts, which were made by docking it at random sites. It then tried 64 changes to the lowest. Another learned potential relaxed 144 more starts. DFT relaxed 3 of the proposed structures.", "known_errors": ["Against 9 binding energies of H, O and small molecules on Ru, Rh and Ir, derived from measurements, the mean absolute error was 0.33 eV (29% of the mean size) in rev-vdW-DF2, 0.49 (43%) in r²SCAN+rVV10, 0.33 (29%) in optB88-vdW and 0.29 (25%) in RPBE. In rev-vdW-DF2, all of them were too strong. RPBE's error is mostly that of NH₃ and two alkanes, which it binds too weakly or not at all. In rev-vdW-DF2, 7 differences between them of over 0.2 eV (0.61 on average) were 25% off, and 100% had the right sign. So rev-vdW-DF2 missed our pass mark (0.2 eV and 25%, with differences under 50% off and 85% right in sign). Trends between faces are barely tested. No measured case had a halogen, a precursor or a large ligand, or was on Mo or a compound.", "In all 26 whole reactions that were checked against tabulated enthalpies (of metal halides, carbonyls and RuO₄), all four methods put the way from the gaseous precursor to the film too far uphill, by a mean 1.6 to 1.9 eV a molecule (47% to 57% of the mean size). Their spread doesn't show this error, and how it's shared among the steps is unknown.", "A random 75 early fragments were searched again, about three times as hard and from another seed. In rev-vdW-DF2 that found a state over 0.1 eV lower (3% of a mean formation energy) in 6 of them, by at most 0.8 eV. The larger ones among them had had about 50 to 65 starts on PET-MAD, where later ones have 112."], "formation_energy_eV": {"reaction": "Ni(solid) + CH4(g) + H2O(g) → Ni(CO)* + 3 H2(g)", "rev-vdW-DF2": 0.39, "r²SCAN+rVV10": 0.52, "optB88-vdW": 0.34, "RPBE": 0.61, "range": "0.27 eV, 58% of their mean size (0.18 eV without RPBE)", "signs": "agree"}, "in_rev-vdW-DF2": {"bonded": "Ni to 3 Ni and 3 Si", "bonds_to_the_slab_Å": {"Ni1–Si(s)": [2.26, 2.27, 2.31], "Ni1–Ni(s)": [2.49, 2.73, 2.75]}, "own_bonds_Å": {"Ni1–C2": 1.76, "C2–O3": 1.15}, "bader_charge_e": -0.31, "bader_charges_e": {"Ni1": -0.14, "C2": 0.93, "O3": -1.1}, "work_function_eV": {"clean": 4.92, "with_it": 5.06}, "d_band_centre_of_the_bonded_atoms_when_clean_eV": -2.14, "largest_move_of_a_slab_atom_Å": 0.2, "wavenumbers_cm-1": "42 47 143 192 210 371 400 504 2021", "poses_and_their_eV_above_it_on_the_structures_mesh": [["Ni to 3 Ni and 3 Si", 0.0], ["Ni to 2 Ni and 3 Si", 0.34]], "structure_Å": "Ni1 0.00 0.00 0.51; C2 -0.11 -0.13 2.26; O3 -0.20 -0.20 3.41; Ni(s) 0.68 -1.62 -1.61; Ni(s) 1.18 1.01 -1.43; Si(s) -0.84 1.85 -0.58; Si(s) -1.24 -1.76 -0.22; Ni(s) -2.61 0.21 -0.26; Si(s) 2.10 -0.70 0.05"}, "run_times": ["a search for a fragment's poses with the learned potential PET-MAD (93 atoms): 653 s on 16 vCPUs (AMD EPYC).", "relaxations with a learned potential, and not DFT (93 atoms): 11 s on one shared H100.", "rev-vdW-DF2 relaxation of a slab, 4 runs (90 to 93 atoms): 40 to 244 s each on 16 vCPUs (AMD EPYC).", "rev-vdW-DF2 single point on a slab, with a search for lower electronic states, 3 runs (90 to 93 atoms): 27 to 302 s each on 16 vCPUs (AMD EPYC).", "r²SCAN+rVV10 single point on a slab, with a search for lower electronic states, 2 runs (90 to 93 atoms): 126 to 194 s each on 16 vCPUs (AMD EPYC).", "optB88-vdW single point on a slab, with a search for lower electronic states, 2 runs (90 to 93 atoms): 44 to 74 s each on 16 vCPUs (AMD EPYC).", "RPBE single point on a slab, with a search for lower electronic states, 2 runs (90 to 93 atoms): 29 to 47 s each on 16 vCPUs (AMD EPYC).", "rev-vdW-DF2 force constants of an adsorbate by finite differences in the DFT code (93 atoms): 290 s on 16 vCPUs (AMD EPYC)."]}